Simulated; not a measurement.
{"formula": "Pd5InP", "space_group": "P4/mmm", "property": "Seebeck coefficient against doping and temperature", "of": {"carriers": "holes"}, "method": {"name": "Boltzmann equation at a constant relaxation time, on r²SCAN's bands with spin–orbit coupling", "program": "The DFT code and BoltzTraP2 26.3.1", "known_error": "In our tests on six undoped semimetals at 300 K, it had the wrong sign in four, and missed the measured coefficients by 9 to 177 μV/K. In later tests with the DFT code on ScAs and WSi₂, whose bands overlap by over 1 eV, it had the right signs, and missed their small coefficients by up to 7 μV/K. Our only test on a doped crystal whose bands overlap by over 0.1 eV in r²SCAN was Cu₃SbSe₄, which is really a semiconductor, and there it missed measured coefficients by up to 340 μV/K."}, "notes": ["Each mass is that of one parabolic band with as many holes and the same conductivity or Seebeck coefficient. Those are of the holes alone, and count the undoped crystal's own among them.", "The values without an axis are for grains of all orientations side by side.", "While one sign of carrier conducts, the coefficient depends on how the relaxation time changes with energy, and not on its length. The second set of values has scattering in proportion to the density of states, which in doped crystals missed measurements by more, nearly always falling short, and sometimes had the wrong sign. Among undoped semimetals it had the measured sign in CoSi, NbP, NbAs, TaAs and ScAs, but on r²SCAN's bands not in Fe₂VAl.", "Doping only moves the Fermi level in the static crystal's bands, which is crude at 10²¹ per cm³. Phonon drag and polarons are left out, and whether the crystal can be so doped or so heated isn't calculated."], "caution": "Some of these results are doubtful; see the notes after them.", "structure": {"cell": {"a": 3.948, "c": 6.962}, "sites": [["Pd", "1a", 0, 0, 0], ["Pd", "4i", 0, 0.5, 0.2988], ["In", "1c", 0.5, 0.5, 0], ["P", "1b", 0, 0, 0.5]], "relaxed_in": "r²SCAN", "starting_structure": "a calculated one from the Materials Project"}, "values": {"net_doping_per_cm3": [1e+18, 1e+19, 1e+20, 1e+21], "seebeck_coefficient_microvolt_per_K": {"300 K": [-1, -1, -1, -1], "600 K": [-3, -3, -3, 0], "900 K": [-4, -4, -4, 1]}, "seebeck_coefficient_with_scattering_by_density_of_states_microvolt_per_K": {"300 K": [4, 4, 3, 1], "600 K": [9, 9, 8, 2], "900 K": [11, 11, 11, 3]}, "seebeck_coefficient_by_axis_microvolt_per_K": {"a": {"300 K": [-1, -1, -1, 0], "600 K": [-2, -2, -2, 2], "900 K": [-4, -4, -3, 4]}, "c": {"300 K": [-2, -2, -2, -3], "600 K": [-4, -4, -4, -3], "900 K": [-6, -6, -5, -2]}}, "conductivity_over_relaxation_time_1e18_per_ohm_m_s": {"300 K": [230, 230, 230, 230], "600 K": [230, 230, 230, 230], "900 K": [240, 240, 240, 240]}, "conductivity_over_relaxation_time_by_axis_1e18_per_ohm_m_s": {"a": {"300 K": [200, 200, 200, 200], "600 K": [200, 200, 200, 200], "900 K": [210, 210, 210, 210]}, "c": {"300 K": [300, 300, 300, 290], "600 K": [300, 300, 300, 290], "900 K": [300, 300, 300, 290]}}, "undoped_seebeck_coefficient_microvolt_per_K": {"300 K": -1, "600 K": -3, "900 K": -4}, "undoped_seebeck_coefficient_with_scattering_by_density_of_states_microvolt_per_K": {"300 K": 4, "600 K": 9, "900 K": 11}, "undoped_seebeck_coefficient_by_axis_microvolt_per_K": {"a": {"300 K": -1, "600 K": -2, "900 K": -4}, "c": {"300 K": -2, "600 K": -4, "900 K": -6}}, "undoped_conductivity_over_relaxation_time_1e18_per_ohm_m_s": {"300 K": 230, "600 K": 230, "900 K": 240}, "undoped_conductivity_over_relaxation_time_by_axis_1e18_per_ohm_m_s": {"a": {"300 K": 200, "600 K": 200, "900 K": 210}, "c": {"300 K": 300, "600 K": 300, "900 K": 300}}, "undoped_carriers_of_each_sign_per_cm3": {"300 K": 1.9e+21, "600 K": 2e+21, "900 K": 2e+21}, "fermi_level_below_the_valence_band_top_eV": {"300 K": [1.17, 1.17, 1.18, 1.27], "600 K": [1.17, 1.17, 1.18, 1.27], "900 K": [1.18, 1.18, 1.19, 1.27]}, "conductivity_mass_in_electron_masses": {"300 K": [0.4, 0.4, 0.4, 0.44], "600 K": [0.4, 0.4, 0.4, 0.44], "900 K": [0.41, 0.41, 0.41, 0.45]}, "seebeck_mass_in_electron_masses": {"300 K": [0.41, 0.41, 0.42, 0.46], "600 K": [0.42, 0.42, 0.43, 0.5], "900 K": [0.46, 0.46, 0.46, 0.55]}, "highest_power_factor_over_relaxation_time_1e10_W_per_m_K2_s": {"900 K": 0.052}, "doping_at_that_power_factor_per_cm3": {"900 K": 1e+21}, "seebeck_coefficient_at_that_power_factor_microvolt_per_K": {"900 K": 1}, "overlap_of_these_bands_eV": 2.06}, "ground_state": {"method": "r²SCAN", "program": "dft", "energy_above_hull_meV_per_atom": 0, "magnetic_order": "none"}, "notes_on_the_results": {"notes": ["The undoped crystal's own electrons and holes change the coefficient by 10 μV/K or more up to 10²¹ per cm³ at 300 K, up to 10²¹ at 600 K and up to 10²¹ at 900 K, and the second set's often at heavier doping and lower temperature too. Those values, of which some even have their sign reversed, hang on the overlap, and on giving electrons and holes the same relaxation time. r²SCAN can close a real gap.", "The bands have an overlap of 2.06 eV, against an overlap of 2.11 eV without spin–orbit coupling. A narrow gap or an overlap can change much with the method, and these results with it.", "Within 0.3 eV of their top, the valence bands have maxima at a point near k = (0, 0, 0.42) (2 valleys). Here k is in the reciprocal axes of the conventional cell. Valleys with a barrier of under 15 meV between them count as one.", "BoltzTraP2 interpolated the bands from 822 k-points that symmetry leaves distinct, and misses further points in and around the overlap by about 10 meV.", "If the real crystal has a gap, even HSE06 may leave it too narrow or closed, since the structure was relaxed without one, which can move the bonds that set it.", "The undoped values hang on the overlap, and the coefficient above all on the assumption that electrons and holes have the same relaxation time. At 300, 600 and 900 K the two sets disagree even in its sign, so the bands alone don't settle it.", "The highest power factor is sought among the dopings of 10¹⁷ to 10²¹ per cm³ that give the coefficient the carriers' own sign, and leave the Fermi level within 0.5 eV of the overlap. At 900 K it is still rising at one of those limits. At 300 and 600 K there is no such doping. At 900 K its coefficient is under 100 μV/K in size, so the carriers' own conduction of heat would leave a poor thermoelectric."]}, "run_times": {"this_property": ["r²SCAN+SOC single point with band energies, 4 runs (7 atoms, 486 k-points): from 13 s (bands at 50 k-points) to 38 s (bands at 265 k-points) on 16 vCPUs (AMD EPYC), summing to 1.9 min.", "BoltzTraP2, band interpolation and Boltzmann transport (7 atoms, 13 bands, 822 irreducible k-points): 34 s on 4 vCPUs (Intel Xeon).", "BoltzTraP2, band interpolation and search for valleys (7 atoms, 13 bands, 822 irreducible k-points): 34 s on 4 vCPUs (Intel Xeon).", "Together these used 36 vCPU-minutes."]}}